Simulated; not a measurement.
{"what": "The passage of one Pt atom through monolayer 1H-MoSe₂ with one Se vacancy in the upper face.", "series": ["Metals through monolayer 1H-MoSe₂ with one Se vacancy in the upper face (the metal changes)", "Pt through openings in monolayer 1H-MoSe₂ (the opening changes)", "Pt through sheets with one chalcogen vacancy in the upper face (the sheet changes)"], "method": "Plane-wave PAW DFT in our DFT code, with a smooth cutoff about 570 eV, Gaussian smearing of 0.01 eV, a dipole correction and a search for lower electronic states at each minimum and top. Structures, and every value that names no other method, are from r²SCAN+rVV10 on Γ alone, at its own lattice constant. The values of HSE06+rVV10, rev-vdW-DF2, RPBE are single points at those structures, and not their own minima or saddles. HSE06's rVV10 has our DFT code's own fitted damping. RPBE has no dispersion. Each value under energies includes the change that r²SCAN+rVV10 gave on a Γ-centred 3×3 k-mesh. The periodic cell is neutral, with one guest, and the sheet free-standing, with no substrate, metal film or field. Energies are static, with no zero-point or thermal terms, and with collinear spin and no spin–orbit coupling.", "search": "The learned potential PET-MAD-S 1.6 proposed the structures: it dropped the atom on up to ten spots of each face (or of one, where they're alike) and put it at 16 random places in the sheet, all within 2.5 Å of the defect's middle, and relaxed 14 ways through, of which 3 had their minima relaxed in DFT. The minima and tops given here were then relaxed in r²SCAN+rVV10, with every atom free and the cell fixed, the tops by a climbing elastic band. The atom was also dropped into the widest channel in r²SCAN+rVV10 itself. The path is the lowest over all those hops, which may be joined through copies by symmetry. Hops that looked far lower than the highest weren't climbed. No path was tried on which the atom stays behind in place of one of the sheet's, so a lower route may exist.", "lab_check": "The barriers are unchecked, as we found no measured one for a metal's passage through a known opening. Against related measurements, mostly on supported sheets or bulk crystals, r²SCAN+rVV10 missed two of our marks. Taking a top under the free atom's energy plus 0.3 eV as passable, it gave 4 of 5 reported outcomes (3 of them inferred with DFT's help), but not the only one that was blocked, Au at bilayer silica. For K on graphene it gave a binding 46% (0.46 eV) stronger, and a height just over 7% lower, than those on graphite, against marks of 25% and 7%. It met our marks on 6 bond lengths in graphene's holes (1.2% off on average; 4 are EXAFS fits of N-doped carbon powders) and on adatoms' sites and magnetism (5 of 6 right, but not Co's site).", "known_errors": "The search can miss a lower path or minimum. A second one, with other random starts and twice the effort, moved 5 of 58 random cases' barriers by over 0.1 eV: one down by 0.4 eV (53%), and four up by 8 to 14%. Another learned potential led DFT to a barrier over 0.1 eV lower in 2 of 27 (by 4 to 5%), and to such a deeper minimum in 1 of 28 (by 7% of its binding). Cells about twice as large moved 10 barriers by 0.05 eV on average (1.5% of their mean, but 45% of the smallest), and their binding energies by up to 7%, though the cases that depend most on the k-mesh weren't among them. In 4 cases VASP, on the same structures, differed by up to 0.02 eV in the barrier (at most 8%) and up to 0.13 eV in the binding energy (29% of that one).", "definitions": "A minimum counts if the guest has pulled none of the sheet's atoms from its place and lies within 3.3 Å of the defect's axis, or else only where no other was found. A landing is the lowest such one that an atom dropped from that side relaxed into, which can lie within the sheet, or at which the proposed paths stopped at over 2.2 Å from the middle on that side, if the way from there has the same top. A barrier is the path's top over that landing, so it leaves out the energy to get away again afterwards. The binding energy is the free atom's and the empty sheet's, less that of the deepest minimum that counts, which needn't lie on the path. A height is over the sheet's middle plane, as that lies about the atom. The solid metal is fcc Pt.", "empty_sheet": {"cell": "Mo27Se53", "unstrained_lattice_constant_A": 3.304, "faces_are_alike": false, "widest_straight_channel_radius_to_the_nuclei_A": 1.83, "cell_moment_muB": {"r²SCAN+rVV10": 0.0, "HSE06+rVV10": 0.0, "rev-vdW-DF2": 0.0, "RPBE": 0.0}, "highest_filled_and_lowest_empty_level_from_the_upper_vacuum_eV": {"r²SCAN+rVV10": [-5.6, -4.42], "HSE06+rVV10": [-5.84, -4.23]}, "about": "This is the lowest form that was found from starts near the plain cut. One whose atoms have hopped to other sites could be lower.", "largest_move_as_the_opening_relaxed_A": 0.16}, "free_atom_moment_muB": {"r²SCAN+rVV10": 2.0, "HSE06+rVV10": 2.0, "rev-vdW-DF2": 2.0, "RPBE": 2.0}, "energies": {"barrier_from_above_eV": {"r²SCAN+rVV10": 4.38, "HSE06+rVV10": 4.24, "rev-vdW-DF2": 4.33, "RPBE": 4.54}, "barrier_from_below_eV": {"r²SCAN+rVV10": 1.35, "HSE06+rVV10": 1.19, "rev-vdW-DF2": 1.38, "RPBE": 1.86}, "binding_energy_eV": {"r²SCAN+rVV10": 5.97, "HSE06+rVV10": 5.82, "rev-vdW-DF2": 5.84, "RPBE": 4.68}, "top_over_the_free_atom_eV": {"r²SCAN+rVV10": -1.59, "HSE06+rVV10": -1.58, "rev-vdW-DF2": -1.51, "RPBE": -0.14}, "deepest_minimum_over_the_solid_metal_eV": {"r²SCAN+rVV10": 0.14}, "top_over_the_solid_metal_eV": {"r²SCAN+rVV10": 4.52}, "deepest_minimum_over_an_adatom_on_the_perfect_sheet_eV": {"r²SCAN+rVV10": -2.98, "HSE06+rVV10": -2.98, "rev-vdW-DF2": -2.9, "RPBE": -2.65}, "top_over_an_adatom_on_the_perfect_sheet_eV": {"r²SCAN+rVV10": 1.4, "HSE06+rVV10": 1.26, "rev-vdW-DF2": 1.44, "RPBE": 1.9}}, "agreement": {"barrier_from_above": "The 4 functionals span 0.30 eV (7% of r²SCAN+rVV10's value), and agree on the sign.", "binding_energy": "The 4 functionals span 1.29 eV (22% of r²SCAN+rVV10's value), and agree on the sign.", "top_over_the_free_atom": "The 4 functionals span 1.45 eV (91% of r²SCAN+rVV10's value), and agree on the sign."}, "rates": {"about": "log₁₀ of the passages a second of an atom at the upper landing, by Arrhenius's law with an assumed, and not calculated, attempt frequency of 10¹³ per second. It leaves out getting away on the far side, and the atom's leaving by easier ways.", "at_100_C": {"r²SCAN+rVV10": -46.2, "HSE06+rVV10": -44.3, "rev-vdW-DF2": -45.5, "RPBE": -48.3, "spread_in_decades": 4.1}, "at_400_C": {"r²SCAN+rVV10": -19.8, "HSE06+rVV10": -18.7, "rev-vdW-DF2": -19.4, "RPBE": -21.0, "spread_in_decades": 2.2}}, "landing_from_above": {"height_A": 1.74, "nearest_neighbours_A": {"Mo": [2.61, 2.61, 2.61]}, "guest_hirshfeld_moment_muB": 0.0, "guest_bader_charge_e": -0.49, "largest_move_of_a_sheet_atom_A": 0.14, "cell_moment_muB": {"r²SCAN+rVV10": 0.0, "HSE06+rVV10": 0.0, "rev-vdW-DF2": 0.0, "RPBE": 0.0}, "highest_filled_and_lowest_empty_level_from_the_upper_vacuum_eV": {"r²SCAN+rVV10": [-5.49, -4.16], "HSE06+rVV10": [-5.73, -4.01]}}, "landing_from_below": {"height_A": -2.78, "nearest_neighbours_A": {"Se": [2.37, 2.37, 2.44], "Mo": [2.73]}, "guest_hirshfeld_moment_muB": 0.0, "guest_bader_charge_e": -0.13, "largest_move_of_a_sheet_atom_A": 0.28, "cell_moment_muB": {"r²SCAN+rVV10": 0.0, "HSE06+rVV10": 0.0, "rev-vdW-DF2": 0.0, "RPBE": 0.0}, "highest_filled_and_lowest_empty_level_from_the_upper_vacuum_eV": {"r²SCAN+rVV10": [-5.55, -4.43], "HSE06+rVV10": [-5.81, -4.24]}}, "top_of_the_path": {"height_A": 0.42, "nearest_neighbours_A": {"Mo": [2.36, 2.52, 2.68], "Se": [2.43, 2.47]}, "guest_hirshfeld_moment_muB": 0.03, "guest_bader_charge_e": -0.46, "sheet_bonds_opened": ["Mo–Se from 2.52 to 4.07 Å", "Mo–Se from 2.51 to 3.62 Å"], "sheet_bonds_made": ["Mo–Se from 4.05 to 2.59 Å", "Mo–Se from 4.09 to 2.86 Å"], "largest_move_of_a_sheet_atom_A": 1.4, "cell_moment_muB": {"r²SCAN+rVV10": 0.0, "HSE06+rVV10": 0.0, "rev-vdW-DF2": 0.0, "RPBE": 0.0}, "highest_filled_and_lowest_empty_level_from_the_upper_vacuum_eV": {"r²SCAN+rVV10": [-5.07, -4.66], "HSE06+rVV10": [-5.38, -4.54]}, "energy_of_bending_the_sheet_alone_eV": 4.79}, "path": {"about": "From above to below, in r²SCAN+rVV10, without the finer mesh. Energies count from the landing from above, and the images' include the smearing's entropy.", "steps": [{"minimum_eV": 0.0, "height_A": 1.74, "nearest_neighbours_A": {"Mo": [2.61, 2.61, 2.61]}}, {"hop": "climbed", "top_eV": 4.36, "images_height_A": [1.74, 1.6, 1.38, 1.34, 0.99, 0.42, 0.01, -0.22], "images_eV": [0.0, 0.73, 2.21, 3.0, 3.77, 4.38, 4.1, 3.95], "images_cell_moment_muB": [0, 0, 0, 0, 0, 0, 0, 0]}, {"minimum_eV": 3.95, "height_A": -0.22, "nearest_neighbours_A": {"Se": [2.37, 2.45, 2.53], "Mo": [2.41, 2.68, 2.75]}}, {"hop": "climbed", "top_eV": 4.29, "images_height_A": [-0.22, -0.52, -0.88, -1.1, -1.26], "images_eV": [3.95, 3.94, 4.29, 3.94, 3.78], "images_cell_moment_muB": [0, 0, 0, 0, 0]}, {"minimum_eV": 3.78, "height_A": -1.26, "nearest_neighbours_A": {"Mo": [2.33, 2.62, 2.69], "Se": [2.35, 2.4, 2.54]}}, {"hop": "climbed", "top_eV": 3.98, "images_height_A": [-1.26, -1.66, -2.02, -2.51, -2.78], "images_eV": [3.78, 3.83, 3.98, 3.45, 3.04], "images_cell_moment_muB": [0, 0, 0, 0, 0]}, {"minimum_eV": 3.04, "height_A": -2.78, "nearest_neighbours_A": {"Se": [2.37, 2.37, 2.44], "Mo": [2.73]}}], "crosses_this_far_from_the_axis_A": 1.8, "higher_paths_tops_eV": [4.89]}, "structures": {"about": "Cartesian positions in Å, from r²SCAN+rVV10, of the guest and of 24 of the sheet's atoms about its way.", "cell": [[14.866, 8.583, 0.0], [-14.866, 8.583, 0.0], [0.0, 0.0, 17.0]], "empty": ["Mo 3.26 -1.88 -0.04", "Mo 1.57 0.90 -0.10", "Se 3.19 0.00 1.62", "Se 3.29 0.02 -1.70", "Mo 4.93 0.95 0.00", "Mo -1.57 0.90 -0.10", "Se 0.00 0.00 -1.81", "Mo -3.29 3.79 0.00", "Se -1.60 2.76 1.62", "Se -1.66 2.84 -1.70", "Mo 0.00 3.77 -0.04", "Se 1.60 2.76 1.62", "Se 1.66 2.84 -1.70", "Se 0.00 5.67 1.65", "Se 0.00 5.72 -1.65", "Mo 3.29 3.79 0.00", "Mo -3.26 -1.88 -0.04", "Se -1.59 -2.76 1.62", "Se -1.63 -2.86 -1.70", "Mo 0.00 -1.81 -0.10", "Se 1.59 -2.76 1.62", "Se 1.63 -2.86 -1.70", "Se -3.19 0.00 1.62", "Se -3.29 0.02 -1.70"], "landing_from_above": ["Pt 0.00 0.00 1.71", "Mo 3.28 -1.89 -0.02", "Mo 1.67 0.96 -0.05", "Se 3.26 0.00 1.64", "Se 3.31 0.01 -1.69", "Mo 4.95 0.95 0.00", "Mo -1.67 0.96 -0.05", "Se 0.00 0.00 -1.68", "Mo -3.30 3.81 0.00", "Se -1.63 2.82 1.64", "Se -1.67 2.86 -1.69", "Mo 0.00 3.79 -0.02", "Se 1.63 2.82 1.64", "Se 1.67 2.86 -1.69", "Se 0.00 5.70 1.65", "Se 0.00 5.72 -1.65", "Mo 3.30 3.81 0.00", "Mo -3.28 -1.89 -0.02", "Se -1.63 -2.82 1.64", "Se -1.65 -2.87 -1.69", "Mo 0.00 -1.93 -0.05", "Se 1.63 -2.82 1.64", "Se 1.65 -2.87 -1.69", "Se -3.26 0.00 1.64", "Se -3.31 0.01 -1.69"], "landing_from_below": ["Pt 1.75 1.01 -2.98", "Mo 3.27 -1.93 -0.07", "Mo 1.58 0.91 -0.27", "Se 3.14 0.02 1.49", "Se 3.50 -0.12 -1.84", "Mo 4.95 0.96 -0.04", "Mo -1.58 0.92 -0.12", "Se -0.14 -0.08 -1.90", "Mo -3.30 3.80 0.01", "Se -1.59 2.76 1.60", "Se -1.70 2.86 -1.72", "Mo -0.04 3.80 -0.07", "Se 1.58 2.71 1.49", "Se 1.65 3.09 -1.84", "Se 0.00 5.66 1.65", "Se -0.03 5.78 -1.66", "Mo 3.31 3.81 -0.04", "Mo -3.27 -1.89 -0.02", "Se -1.58 -2.75 1.62", "Se -1.64 -2.89 -1.69", "Mo 0.01 -1.83 -0.12", "Se 1.60 -2.76 1.60", "Se 1.62 -2.90 -1.72", "Se -3.17 0.01 1.62", "Se -3.33 0.02 -1.69"], "top_of_the_path": ["Pt 0.53 1.53 0.46", "Mo 3.69 -2.06 -0.02", "Mo 1.69 -0.48 0.05", "Se 3.51 -0.13 1.73", "Se 3.44 -0.10 -1.65", "Mo 5.05 0.94 0.05", "Mo -1.83 0.89 -0.15", "Se -0.15 -0.12 -1.79", "Mo -3.31 3.84 -0.02", "Se -1.67 2.82 1.61", "Se -1.65 2.96 -1.67", "Mo -0.06 4.12 0.08", "Se 1.64 3.14 1.91", "Se 1.60 2.86 -1.32", "Se -0.04 5.92 1.77", "Se 0.00 5.88 -1.66", "Mo 3.32 3.90 0.12", "Mo -3.37 -1.92 -0.11", "Se -1.77 -2.84 1.62", "Se -1.83 -2.96 -1.87", "Mo -0.31 -2.04 -0.18", "Se 1.58 -2.61 1.54", "Se 1.72 -2.79 -1.64", "Se -3.31 -0.04 1.59", "Se -3.41 -0.01 -1.82"]}, "run_times": ["relaxation with r²SCAN+rVV10 in our DFT code (3 atoms): 7 s on 8 vCPUs (AMD EPYC).", "starting structures, relaxed by the learned potential PET-MAD-S 1.6 (80 atoms): 46 s on 4 vCPUs (AMD EPYC).", "r²SCAN+rVV10 relaxations in our DFT code, with searches for lower electronic states, 26 runs (80 to 81 atoms): 147 to 1,124 s each on 16 vCPUs (AMD EPYC, Intel Xeon).", "a search for resting places and paths, by the learned potential PET-MAD-S 1.6 (81 atoms): 1,658 s on 8 vCPUs (AMD EPYC).", "r²SCAN+rVV10 climbing elastic band in our DFT code, with a search for lower electronic states at its top, 6 runs (81 atoms): 945 to 7,107 s each on 16 vCPUs (AMD EPYC, Intel Xeon).", "single points in our DFT code, with searches for lower electronic states, by r²SCAN+rVV10, rev-vdW-DF2, RPBE, 4 runs (1 to 81 atoms): 229 to 2,032 s each on 16 vCPUs (AMD EPYC).", "HSE06+rVV10 single point in our DFT code, started from r²SCAN+rVV10's, with searches for lower electronic states, 5 runs (1 to 81 atoms): 45 to 125 s each on one H200.", "single points in our DFT code, with searches for lower electronic states, by r²SCAN+rVV10 (80 atoms): 470 s on 16 vCPUs (AMD EPYC).", "single points in our DFT code, with searches for lower electronic states, by r²SCAN+rVV10, rev-vdW-DF2, RPBE (80 atoms): 947 s on 32 vCPUs (Intel Xeon).", "r²SCAN+rVV10 relaxation of the solid metal in our DFT code (1 atoms): 10 s on 8 vCPUs (AMD EPYC)."]}